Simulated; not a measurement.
{"step": "RuO(C6H6)* → RuO* + C6H6*", "abbreviations": {"C6H6": "benzene, C6H6"}, "face": "Ru(10-15)", "about": "Part of a network of reactions for the thermal atomic layer deposition of Ru on itself. The slab was cut from the crystal at rev-vdW-DF2's lattice (a = 2.711, c = 4.276 Å), and is 7.2 Å thick, with its lowest 50% of atoms held. It has narrow (0001) terraces, between steps of both close-packed sorts. In rev-vdW-DF2's tests of this slab with Cl, CO and an adatom, a finer k-mesh than the energies' moved an energy of adsorption by up to 0.01 eV (0.6%), a wider cell (where the site was the same) by 0.01 eV (0.6%), and more held layers by 0.13 eV (7.0%), where the percentages are of those energies' mean size.", "method": "Plane-wave PAW DFT in our DFT code. rev-vdW-DF2 made the structures and vibrations, from starts that learned potentials proposed, and r²SCAN+rVV10, optB88-vdW and RPBE are single points on those structures. optB88-vdW is close kin to rev-vdW-DF2, so their agreement shows little, and RPBE has no dispersion, so it binds large fragments too weakly. A star marks what is adsorbed. Each fragment is alone in its cell on a clean face, where a film that grows is crowded and rough. Energies are electronic, with no zero-point energy unless they say so. The slab is Ru80, with its lowest 40 atoms held, in a cell of 1.35 nm² by 22.5 Å, with a dipole correction. Its k-mesh is 2×2 shifted for structures and 3×3 for energies, which are extrapolated from a Gaussian smearing of 0.2 eV. Each energy had a search for lower electronic states. rev-vdW-DF2's also tested for a magnet, and the other methods have spin only where it found one. Wavenumbers are with the slab held still, so by the reduced mass the stretch of a bond to one of its atoms is too low, by up to about half where that atom is much the lighter. Reactants and products are each at their lowest found, and apart, from runs that aren't among those timed here. Atoms count as bonded within 1.22 times the sum of their covalent radii plus 0.1 Å, and hollows of different stacking aren't told apart.", "search": "The learned potential PET-MAD began 32 scans, and refined the lowest, which it also tried at 24 other places. Another learned potential climbed from 32 copies of the lowest tops. DFT tried 2 of the lowest paths, and a lower one may exist. Moves between sites and conformers are taken to be faster than the step. One calculator jumped between all these structures, which is the likely cause of any warning on its trajectory's energy.", "known_errors": ["Against 15 barriers of small molecules on Ru, Rh, Ir and NiAl, derived from measurements (three are those of functionals that match molecular beams, one of them RPBE), the mean absolute error was 0.41 eV (46% of the mean size) in rev-vdW-DF2, 0.50 (55%) in r²SCAN+rVV10, 0.35 (39%) in optB88-vdW and 0.16 (18%) in RPBE. On average rev-vdW-DF2 put the 7 from the gas 0.56 eV (77%) too low, the 5 splittings on the surface 0.29 eV (31%) too low and the 3 recombinations 0.28 eV (22%) too high. In rev-vdW-DF2, 29 differences between them of over 0.2 eV (0.87 on average) were 58% off, and 86% had the right sign. So rev-vdW-DF2 missed our pass mark (0.2 eV and 25%, with differences under 50% off and 85% right in sign). RPBE met it. Trends between faces are barely tested. No measured case had a halogen, a precursor or a large ligand, or was on Mo or a silicide.", "In all 26 whole reactions that were checked against tabulated enthalpies (of metal halides, carbonyls and RuO₄), all four methods put the way from the gaseous precursor to the film too far uphill, by a mean 1.6 to 1.9 eV a molecule (47% to 57% of the mean size). Their spread doesn't show this error, and how it's shared among the steps is unknown.", "A random 162 steps were searched again on PET-MAD alone, about three times as hard and from another seed. In rev-vdW-DF2 its top was over 0.1 eV lower (about 14% of a typical barrier) in 24, and that much higher in 11. Only 10 of the lower ones were converged saddles that lead to the products, and those were at most 0.5 eV lower.", "As a test of the program alone, VASP made r²SCAN+rVV10 single points on the same structures for 1099 steps of smaller fragments without spin. Its barriers differed from our DFT code's by a mean 0.004 eV (0.6% of their mean size), and by at most 0.03."], "outcome": "The top is a saddle that was converged on DFT's forces, with a negative curvature along its mode. DFT relaxations from its two sides gave the structures before and after it. Those could stop at 0.05 eV/Å, so either may be a shelf and no true minimum.", "top_above_the_reactants_eV": {"rev-vdW-DF2": 0.3, "r²SCAN+rVV10": 0.3, "optB88-vdW": 0.2, "RPBE": 0.32, "range": "0.12 eV, 43% of their mean size (0.10 eV without RPBE)"}, "reaction_energy_eV": {"rev-vdW-DF2": -0.35, "r²SCAN+rVV10": -0.38, "optB88-vdW": -0.38, "RPBE": -0.37, "range": "0.03 eV, 8% of their mean size (0.03 eV without RPBE)", "signs": "agree"}, "rates": {"about": "By transition-state theory, at kT/h over the highest in free energy of the top and the two sides, with no tunnelling, diffusion or count of equivalent paths. Where two fragments meet, a constant is per site, and is to be multiplied by both coverages. The adsorbate's atoms vibrate harmonically on a rigid slab, with imaginary modes and those under 50 cm⁻¹ raised to that, which understates the entropy of what is loosely bound.", "°C": [200, 300, 400], "forward": {"rev-vdW-DF2_zero_point_change_to_the_top_eV": 0.01, "rev-vdW-DF2_prefactor_over_the_top_at_300_°C_per_s": "1.1e+13", "log10_rate_constant_per_s": {"rev-vdW-DF2": [9.7, 10.3, 10.8], "r²SCAN+rVV10": [9.7, 10.3, 10.8], "optB88-vdW": [10.8, 11.2, 11.5], "RPBE": [9.5, 10.1, 10.6], "range": [1.3, 1.1, 0.9], "range_without_RPBE": [1.1, 0.9, 0.7]}}, "backward": {"rev-vdW-DF2_zero_point_change_to_the_top_eV": -0.02, "rev-vdW-DF2_prefactor_over_the_top_at_300_°C_per_s": "3.6e+12", "log10_rate_constant_per_s": {"rev-vdW-DF2": [5.8, 7.0, 7.9], "r²SCAN+rVV10": [5.5, 6.7, 7.6], "optB88-vdW": [6.5, 7.6, 8.3], "RPBE": [5.4, 6.7, 7.5], "range": [1.1, 0.9, 0.8], "range_without_RPBE": [1.0, 0.9, 0.7]}}}, "in_rev-vdW-DF2": {"apart": {"RuO(C6H6)*": "Ru to 5 Ru; C to 1 Ru (×6); O to 2 Ru", "RuO*": "Ru to 5 Ru; O to 2 Ru", "C6H6*": "C to 1 Ru (×5)"}, "along_the_path": {"before": {"eV_against_the_top_on_the_structures_mesh": -0.12, "parting_Ru1–C12_Å": 2.18, "bonded": "Ru to 5 Ru; C to 1 Ru (×5); O to 2 Ru"}, "top": {"eV_against_the_top_on_the_structures_mesh": 0.0, "parting_Ru1–C12_Å": 2.61, "bonded": "Ru to 5 Ru; C to 1 Ru (×5); O to 2 Ru"}, "after": {"eV_against_the_top_on_the_structures_mesh": -0.04, "parting_Ru1–C12_Å": 3.03, "bonded": "Ru to 5 Ru; C to 1 Ru (×6); O to 2 Ru"}}, "at_the_top": {"bonds_to_the_slab_Å": {"Ru1–Ru(s)": [2.44, 2.45, 2.6, 2.93, 2.93], "C2–Ru(s)": [2.35], "C4–Ru(s)": [2.16], "C6–Ru(s)": [2.35], "C8–Ru(s)": [2.21], "C10–Ru(s)": [2.19], "O14–Ru(s)": [1.99, 2.0]}, "own_bonds_Å": {"C2–C4": 1.43, "C4–C6": 1.42, "C6–C8": 1.46, "C8–C10": 1.43, "C2–C12": 1.46, "C10–C12": 1.43, "Ru1–O14": 2.0}, "bader_charge_e": -0.9, "bader_charges_e": {"Ru1": 0.28, "C2": -0.08, "C4": -0.1, "C6": -0.09, "C8": -0.09, "C10": -0.1, "C12": -0.11, "O14": -0.9}, "work_function_eV": {"clean": 4.87, "with_it": 4.36}, "d_band_centre_of_the_bonded_atoms_when_clean_eV": -1.44, "largest_move_of_a_slab_atom_Å": 0.18, "wavenumbers_cm-1": "64i 73 89 94 122 164 176 269 335 363 374 384 455 483 531 563 607 745 758 782 831 848 861 899 917 973 983 1073 1093 1112 1278 1316 1367 1379 1408 1437 2842 3068 3075 3084 3090 3094", "structure_Å": "Ru1 0.00 0.00 0.69; C2 -2.01 -2.51 2.00; H3 -1.09 -3.06 2.21; C4 -3.27 -3.17 2.08; H5 -3.35 -4.20 2.43; C6 -4.42 -2.42 1.70; H7 -5.39 -2.91 1.66; C8 -4.38 -0.96 1.74; H9 -5.33 -0.43 1.82; C10 -3.17 -0.30 2.12; H11 -3.18 0.70 2.54; C12 -1.95 -1.05 2.07; H13 -1.06 -0.60 2.55; O14 1.88 0.21 1.34; Ru(s) 1.06 0.13 -1.68; Ru(s) -1.37 1.37 -0.81; Ru(s) -1.02 -1.58 -0.88; Ru(s) 2.32 1.69 0.07; Ru(s) 2.63 -1.14 0.07; Ru(s) -2.99 -3.05 -0.06; Ru(s) -3.27 -0.34 -0.07"}}, "run_times": ["a search for a fragment's poses with the learned potential PET-MAD (94 atoms): 927 s on 16 vCPUs (AMD EPYC).", "a search for a step's saddles with the learned potential PET-MAD (94 atoms): 1,110 s on 16 vCPUs (Intel Xeon).", "rev-vdW-DF2 search for a saddle and its ends in our DFT code, with the learned potential PET-MAD choosing the steps, 2 runs (94 atoms): 923 to 2,813 s each on 16 vCPUs (AMD EPYC, Intel Xeon).", "rev-vdW-DF2 relaxation of a slab in our DFT code (80 atoms): 45 s on 16 vCPUs (AMD EPYC).", "rev-vdW-DF2 single point on a slab in our DFT code, with a search for lower electronic states, 3 runs (80 to 94 atoms): 29 to 521 s each on 16 vCPUs (AMD EPYC).", "r²SCAN+rVV10 single point on a slab in our DFT code, with a search for lower electronic states, 2 runs (80 to 94 atoms): 156 to 263 s each on 16 vCPUs (AMD EPYC).", "optB88-vdW single point on a slab in our DFT code, with a search for lower electronic states, 2 runs (80 to 94 atoms): 54 to 69 s each on 16 vCPUs (AMD EPYC).", "RPBE single point on a slab in our DFT code, with a search for lower electronic states, 2 runs (80 to 94 atoms): 37 to 147 s each on 16 vCPUs (AMD EPYC, Intel Xeon).", "searches for saddles and their ends with a learned potential, and not DFT (94 atoms): 27 s on one shared H100.", "rev-vdW-DF2 force constants of an adsorbate by finite differences in our DFT code, 3 runs (94 atoms): 581 to 3,204 s each on 16 vCPUs (AMD EPYC, Intel Xeon)."]}